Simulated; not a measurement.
{"formula": "KHBr3", "space_group": "P2_1/c", "property": "a calculation that gave no result", "of": {"calculation": "an absorption spectrum with spin–orbit coupling", "settings": {"gap": "HSE06", "wavelength": 589, "thickness": 500}}, "method": {"name": "an absorption spectrum with spin–orbit coupling, for the crystal as relaxed in r²SCAN+rVV10", "program": "dft"}, "caution": "The crystal's structure or ground state is in some doubt; see the notes after the results.", "structure": {"cell": {"a": 8.562, "b": 6.327, "c": 11.477, "beta": 110.44}, "sites": [["K", "4e", 0.2382, 0.2033, 0.33], ["H", "4e", 0.2898, 0.5551, 0.1222], ["Br", "4e", 0.1325, 0.7243, 0.6054], ["Br", "4e", 0.1474, 0.7143, 0.3597], ["Br", "4e", 0.4192, 0.1239, 0.636]], "relaxed_in": "r²SCAN+rVV10", "starting_structure": "a calculated one from the Alexandria database"}, "ground_state": {"method": "r²SCAN+rVV10", "program": "dft", "energy_above_hull_meV_per_atom": 64, "magnetic_order": "none"}, "notes_on_the_results": {"notes": ["With spin–orbit coupling r²SCAN's bands have no gap, against 0.05 eV without it, and a metal's spectrum with the coupling hasn't been set up here.", "The remaining notes are on the crystal's structure and ground state.", "In r²SCAN+rVV10, a gap as narrow as this crystal's is often half the real one, or less."]}, "run_times": {"this_calculation": ["r²SCAN single point (20 atoms, 18 k-points): 12 s on 4 vCPUs (Intel Xeon).", "r²SCAN single point (20 atoms, 168 k-points): 7 s on 16 vCPUs (AMD EPYC).", "r²SCAN single point with band energies, 6 runs (20 atoms, 96 k-points): from 7 s (bands at 38 k-points) to 26 s (bands at 129 k-points) on 16 vCPUs, summing to 95 s.", "r²SCAN+SOC single point with band energies (20 atoms, 50 k-points, with a search for the band edges over many further k-points): 5.4 min on 16 vCPUs (Intel Xeon).", "Together these used 1.9 vCPU-hours."]}}